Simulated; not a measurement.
{"formula": "Ba3Si2B6O16", "space_group": "P-1", "property": "band gap", "method": {"name": "HSE06, without phonons or spin–orbit coupling, but for the values that name the coupling", "program": "dft"}, "notes": ["Coordinates of k are in the reciprocal axes of the conventional cell."], "values": {"band_gap_eV": 7.37, "gap_type": "indirect", "valence_top_at": "zone-boundary point k = (0, 0, 0.5)", "conduction_bottom_at": "Γ", "least_direct_gap_eV": 7.47, "least_direct_gap_at": "Γ", "band_gap_with_spin_orbit_eV": 7.37}, "structure": {"cell": {"a": 5.032, "b": 7.573, "c": 8.547, "alpha": 77.18, "beta": 77.73, "gamma": 87.36}, "sites": [["Ba", "1a", 0, 0, 0], ["Ba", "2i", 0.121, 0.5799, 0.7342], ["Si", "2i", 0.2594, 0.174, 0.5595], ["B", "2i", 0.3162, 0.7597, 0.296], ["B", "2i", 0.4688, 0.3046, 0.9755], ["B", "2i", 0.4784, 0.0914, 0.253], ["O", "2i", 0.028, 0.7263, 0.3884], ["O", "2i", 0.2001, 0.3242, 0.9944], ["O", "2i", 0.2789, 0.9723, 0.6723], ["O", "2i", 0.2847, 0.1785, 0.3665], ["O", "2i", 0.3555, 0.639, 0.1784], ["O", "2i", 0.3648, 0.9451, 0.2051], ["O", "2i", 0.4043, 0.7718, 0.8955], ["O", "2i", 0.4978, 0.7057, 0.415]], "relaxed_in": "r²SCAN", "starting_structure": "a measured one from the Crystallography Open Database"}, "ground_state": {"method": "r²SCAN", "program": "dft", "energy_above_hull_meV_per_atom": 0, "band_gap_eV": 6.25, "magnetic_order": "none"}, "notes_on_the_results": {"notes": ["Spin–orbit coupling doesn't change the gap in r²SCAN on this structure, and so is taken not to change HSE06's."], "on_the_method": {"known_error": "In our tests on 19 crystals other than halides to which it gave over 6 eV, HSE06 missed the measured gap, mostly an edge of absorption, by 0.65 eV on average, and was usually too narrow."}}, "run_times": {"this_property": ["HSE06 single point with band energies (27 atoms, 24 k-points, bands at 3 k-points): 1.8 min on 16 vCPUs (AMD EPYC).", "r²SCAN+SOC single point with band energies (27 atoms, 36 k-points, with a search for the band edges): 6.7 min on 16 vCPUs (AMD EPYC).", "Together these used 2.2 vCPU-hours.", "Of these, the runs added for a study of the band edges with spin–orbit coupling used 1.8 vCPU-hours."]}}